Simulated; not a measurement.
{"formula": "Cr4AlSiC2", "space_group": "P-6m2", "property": "magnetic ground state among collinear orders", "method": {"name": "r²SCAN", "program": "dft", "known_error": "On metals of V to Ni other than oxides and halides in our tests, it told rightly whether a magnet has a net moment or is an antiferromagnet in 82 of 96, made strong magnets' net moments 14% too large on average, and gave moments to 13 of 22 that have no magnetic order. Its competing phases and elements may have used any of our builds. Put on one zero, their energies agreed within 0.13 meV per atom in nine of ten, but about one magnetic run in fifty ended in another state."}, "notes": ["The moments are spins alone, and a site's is that within a sphere whose radius is about 0.4 of its atom's shortest bond.", "A label such as Cr1 counts that element's sites, in the structure's order.", "r²SCAN puts the magnetic metals Cr, Fe and Co too low in energy beside many of their compounds, so one that has been made can seem unstable, most of all where that element is among its competing phases.", "Plain r²SCAN's moments in the antiferromagnetic metals that we tested were about right where the measured ones are large, but 1 to 2 μB too high where those are about 2 μB or less. Plain r²SCAN also gives moments, small or large, to many metals that have no magnetic order."], "caution": "Some of these results are doubtful; see the notes after them.", "structure": {"cell": {"a": 2.866, "c": 12.349}, "sites": [["Cr", "2g", 0, 0, 0.348], ["Cr", "2h", "1/3", "2/3", 0.17], ["Al", "1a", 0, 0, 0], ["Si", "1d", "1/3", "2/3", 0.5], ["C", "2i", "2/3", "1/3", 0.2571]], "relaxed_in": "r²SCAN", "starting_structure": "a calculated one from the Open Quantum Materials Database"}, "values": {"magnetic_order": "antiferromagnetic", "kind_of_order_is_decided_in_this_method": true, "net_moment_μB_per_formula_unit": 0.0, "site_moments_μB": {"Cr1": [1.3, -1.3], "Cr2": [1.31, -1.31], "Al": [0.03, -0.03], "Si": [0.05, -0.05], "C": [0.1, -0.1]}, "list_of_orders": [{"order": "the ground state's order (spins opposed in 2/3 of the Cr1–Cr2 pairs at 2.71 Å, none of the Cr1–Cr1 pairs at 3.82 Å and none of the Cr2–Cr2 pairs at 4.18 Å)", "energy_meV_per_magnetic_atom": -53}, {"order": "spins opposed in 1/3 of the Cr1–Cr2 pairs at 2.71 Å, none of the Cr1–Cr1 pairs at 3.82 Å and none of the Cr2–Cr2 pairs at 4.18 Å", "energy_meV_per_magnetic_atom": -34}, {"order": "spins opposed in all of the Cr1–Cr2 pairs at 2.71 Å, none of the Cr1–Cr1 pairs at 3.82 Å and none of the Cr2–Cr2 pairs at 4.18 Å", "energy_meV_per_magnetic_atom": -0.9}, {"order": "parallel spins (0.4 to 1.5 μB on Cr)", "energy_meV_per_magnetic_atom": 0}]}, "ground_state": {"method": "r²SCAN", "program": "dft", "energy_above_hull_meV_per_atom": 36}, "notes_on_the_results": {"notes": ["By their coarse meshes of k-points, the list's energies can be several meV off.", "Spins are opposed in 2/3 of the Cr1–Cr2 pairs at 2.75 Å and in 2/3 of the Cr1–Cr1 pairs at 2.87 Å. The spins form alternating (110) layers, 1.4 Å apart.", "This is the lowest state found from 25 collinear starts. The list's distances and energies, per Cr, are from rougher runs with fewer k-points, on the structure relaxed from parallel spins. With the two compared states relaxed and with the full k-points, this state lies 66 meV per Cr below parallel spins. The list leaves out further states, from −0.8 up.", "In its magnetic order, a distortion strains the crystal by up to 0.8% and shifts atoms by up to 0.04 Å, which is averaged out in the structure that is given."]}}